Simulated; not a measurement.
{"formula": "Ag3Au3Zn2", "space_group": "Cmcm", "property": "Mössbauer parameters", "of": {"nucleus": "197Au"}, "method": {"name": "r²SCAN", "program": "dft", "known_error": "Those of linear gold(I) were 11 to 38% too small, and those of square-planar gold(III) up to 1.9 mm/s off, most of all where the measured one is near zero."}, "notes": ["Spin–orbit coupling is left out, which can move the gradients at and beside Au. In our tests it moved some heavy elements' by next to nothing, and Bi's in Bi₂Se₃ by over half."], "caution": "Some of these results are doubtful; see the notes after them.", "values": {"sites": {"Au1": {"isomer_shift_mm_per_s": null, "quadrupole_splitting_mm_per_s": 0.55, "Vzz_1e21_V_per_m2": 4.79, "asymmetry": 0.7, "Vzz_axis": "along a"}, "Au2": {"isomer_shift_mm_per_s": null, "quadrupole_splitting_mm_per_s": -1.56, "Vzz_1e21_V_per_m2": -14.0, "asymmetry": 0.54, "Vzz_axis": "towards a neighbouring Au"}}}, "structure": {"cell": {"a": 4.314, "b": 9.738, "c": 13.305}, "sites": [["Ag", "4c", 0, 0.2316, 0.25], ["Ag", "8f", 0, 0.4251, 0.0932], ["Au", "4c", 0, 0.9378, 0.25], ["Au", "8f", 0, 0.1141, 0.0621], ["Zn", "8f", 0, 0.2575, 0.6135]], "relaxed_in": "r²SCAN", "starting_structure": "a calculated one from the Alexandria database"}, "ground_state": {"method": "r²SCAN", "program": "dft", "energy_above_hull_meV_per_atom": 61, "magnetic_order": "none"}, "notes_on_the_results": {"notes": ["The parameters are for atoms at rest. Velocities are for the γ ray of 77.3 keV. The splitting has the sign of eQVzz, for the ground level's tabulated quadrupole moment Q of +547 mb (Stone, IAEA, INDC(NDS)-0833, 2021). A site's number counts its element's sites in the structure's order.", "At Au1 the isomer shift comes out as +1.93 mm/s.", "At Au2 the isomer shift comes out as +2.43 mm/s.", "At Au2, a coarser mesh of k-points changes the quadrupole splitting by 0.09 mm/s.", "By Löwdin's projections in the DFT code, Au1's d orbitals hold 9.81 electrons, and dxy + dx²−y² − (dxz + dyz)/2 − dz² is −0.03, with z along the axis of Vzz; Au2's d orbitals hold 9.79 electrons, and dxy + dx²−y² − (dxz + dyz)/2 − dz² is +0.02, with z along the axis of Vzz. These counts move charge from anions to cations, so they compare only between sites with like neighbours, and to about 0.03 electron. A positive imbalance makes Vzz more positive, but uneven p orbitals, which aren't counted, often outweigh it.", "The isomer shift is against a source in Pt, from the density at the nucleus by a straight line that is fitted to the measured shifts of 12 sites. It misses those by nearly a fifth of their range, so the shift isn't given as a value."]}, "run_times": {"this_property": ["r²SCAN single point with electric field gradients (16 atoms, 768 k-points): 1.8 min on 4 vCPUs (Intel Xeon).", "r²SCAN single point with electric field gradients on a coarser k-mesh as a check (16 atoms, 324 k-points): 46 s on 4 vCPUs (Intel Xeon).", "r²SCAN single point (16 atoms, 324 k-points): 32 s on 16 vCPUs (Intel Xeon).", "Together these used 19 vCPU-minutes."]}}